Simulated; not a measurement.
{"formula": "La2RhIr3Sn4", "space_group": "P-4m2", "property": "orbital make-up of the electronic states", "method": {"name": "r²SCAN, with Löwdin's projections of the states", "program": "our DFT code", "known_error": "In our tests on 61 crystals, our DFT code and VASP agreed within 0.05 eV on a centre and 1 point on a share nine times in ten, but another choice of orbitals often changes a share by 10 to 60% of itself, and typically moves a centre by 0.1 eV, or by 0.3 for an early metal's d and 0.7 for a metal's p."}, "notes": ["Our DFT code projects the states on free atoms' orbitals, made orthogonal by Löwdin's method, and our own script averages over energy, so counts and shares are approximate.", "A shell's centre is the mean energy of the middle 80% of its filled states, over all its element's atoms, and its marks are the means around their 10% and 90% points. Its count includes its share of the bonds, so a formally empty shell has one too.", "Energies are from the Fermi level, and states are counted down to −12 eV, or −17 for La 5d, Sn 5s and Sn 5p. A shell may have gaps between its marks, so its centre is a mean and needn't be a level. Weight in a distant band can pull a mark far out, and the centre too.", "Densities of states are of both spins, and are converged to about 5%, except beside narrow peaks and in dips. Those at the Fermi level are averaged over about 0.1 eV, so beside a steep edge they take in its tail.", "The rest of the states lies in shells that aren't named, such as most elements' outer s, or in no orbital, as between the atoms. Most metals' empty p shells aren't projected on, so their neighbours' counts and shares take in part of that weight.", "The d shell of La is wide enough to take in part of the neighbours' states, so its weight in the filled states and at the Fermi level can be too high.", "The f shell of La is empty in the free atom, so its count is mixed in from other states, and its weight in the filled states and at the Fermi level depends much on the projection.", "These states are calculated without spin–orbit coupling, which would split Ir 5d and Sn 5p."], "values": {"filled_shells": {"La 5d": {"electrons_per_atom": 2.0, "centre_eV": -2.46, "lower_mark_eV": -7.0, "upper_mark_eV": -0.3}, "La 4f": {"electrons_per_atom": 0.2, "centre_eV": -1.67, "lower_mark_eV": -4.4, "upper_mark_eV": -0.2}, "Rh 4d": {"electrons_per_atom": 8.4, "centre_eV": -2.43, "lower_mark_eV": -4.1, "upper_mark_eV": -1.3}, "Ir 5d": {"electrons_per_atom": 8.2, "centre_eV": -2.55, "lower_mark_eV": -4.4, "upper_mark_eV": -1.1}, "Sn 5s": {"electrons_per_atom": 1.3, "centre_eV": -8.0, "lower_mark_eV": -9.7, "upper_mark_eV": -3.3}, "Sn 5p": {"electrons_per_atom": 2.6, "centre_eV": -3.37, "lower_mark_eV": -6.0, "upper_mark_eV": -0.6}}, "states_at_the_fermi_level_per_eV_per_atom": 0.56, "mean_states_per_eV_per_atom_in_ranges_from_the_fermi_level": {"−1.5 to 0 eV": 0.61, "−0.3 to 0 eV": 0.63, "0 to 0.3 eV": 0.46, "0 to 1.5 eV": 0.5}, "shares_at_the_fermi_level_percent": {"Ir 5d": 27, "Sn 5p": 27, "La 5d": 26, "Rh 4d": 7, "Sn 5s": 3, "La 4f": 3, "the rest": 7}, "states_at_the_fermi_level_per_eV_per_atom_of_its_element": {"La 5d": 0.72, "La 4f": 0.084, "Rh 4d": 0.4, "Ir 5d": 0.5, "Sn 5s": 0.046, "Sn 5p": 0.37}}, "structure": {"cell": {"a": 4.497, "c": 10.844}, "sites": [["La", "2g", 0, 0.5, 0.2507], ["Rh", "1a", 0, 0, 0], ["Ir", "1b", 0.5, 0.5, 0], ["Ir", "2g", 0, 0.5, 0.6328], ["Sn", "1c", 0.5, 0.5, 0.5], ["Sn", "1d", 0, 0, 0.5], ["Sn", "2g", 0, 0.5, 0.8723]], "relaxed_in": "r²SCAN", "starting_structure": "a calculated one from the Alexandria database"}, "ground_state": {"method": "r²SCAN", "program": "our DFT code", "energy_above_hull_meV_per_atom": 0, "magnetic_order": "none"}, "notes_on_the_results": {"notes": ["Within 1.5 eV of the Fermi level the density of states, per eV and atom and averaged over about 0.1 eV, is highest (1.09) at the lower end of that range. Within 1.5 eV of the Fermi level it is lowest (0.37) at +1.45 eV."]}, "run_times": {"this_property": ["Our DFT code, r²SCAN single point with density of states (10 atoms, 256 k-points, 1,350-point k-mesh for the density of states): 35 s on 16 vCPUs (AMD EPYC)."]}}